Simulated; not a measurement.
{"formula": "Ag2GeS3", "space_group": "Cmc2_1", "property": "vacancy", "of": {"defect": "Ag vacancy", "charge": 0}, "method": {"name": "r²SCAN supercell, relaxed in a fixed cell", "program": "dft", "known_error": "In 25 pure metals the vacancy's energy was 0.3 eV from the measured one on average and up to 1.1 eV off, and five vacancies other than O's in compounds with a gap were 0.2 to 1.1 eV too low; no alloy or metallic compound was checked, and of magnetic compounds only two oxides, whose O vacancies were 0.3 and 0.9 eV too high."}, "notes": ["It is in a supercell of 72 atoms that repeats every 11.8 Å.", "In the compound the chemical potential of Ag is at most its element's, and wherever it is lower, the vacancy costs less by as much.", "This functional tends to spread holes that may really be localised, with a distortion and a deep level, and no starting structure was made to localise one.", "Only the neutral defect was calculated, though in a crystal with a gap a charged one may cost less.", "The remaining notes are on the crystal's structure and ground state.", "r²SCAN puts Cu's and Ag's filled d levels too high, so such a compound's gap is typically 0.6 to 1.1 eV too narrow, and can close."], "caution": "Some of these results are doubtful; see the notes after them.", "structure": {"cell": {"a": 11.814, "b": 7.04, "c": 6.451}, "sites": [["Ag", "8b", 0.1549, 0.1475, 0], ["Ge", "4a", 0, 0.3407, 0.4713], ["S", "4a", 0, 0.3592, 0.8348], ["S", "8b", 0.1565, 0.1956, 0.3889]], "relaxed_in": "r²SCAN", "starting_structure": "a calculated one from the Materials Project"}, "values": {"formation_energy_with_its_atom_put_in_its_element_eV": 0.85, "the_same_with_no_atom_moved_eV": 1.11, "element_as": "fcc Ag (space group Fm-3m)", "change_of_net_moment_muB": null}, "ground_state": {"method": "r²SCAN", "program": "dft", "energy_above_hull_meV_per_atom": 5, "magnetic_order": "none"}, "notes_on_the_results": {"notes": ["Relaxing moves the nearest atoms: 4 S by 0.11 to 0.27 Å inwards.", "It has no moment in this cell, where both spins share an odd number of electrons equally, though a lone vacancy would have at least one unpaired. The crystal's gap in r²SCAN is 0.94 eV, and the vacancy leaves 1.0 holes in the valence band or near it. Electrons or holes crowd the band of so small a cell, and an estimate of that, 0.10 eV, has been taken off the energy.", "A learned potential (PET-OMat) gave DFT its first guess, and found no other low minimum by pushing the atoms around this vacancy.", "The remaining notes are on the crystal's structure and ground state.", "The crystal lies 5 meV per atom above another structure of this formula, one from our own calculations in space group Cc."]}, "run_times": {"this_property": ["The learned potential PET-OMat, relaxations of a supercell with a vacancy (71 atoms, 1 defect position): 52 s on 16 vCPUs (AMD EPYC).", "r²SCAN relaxation in a fixed cell, 2 runs (8 k-points): 55 s (71 atoms, 5 steps) and 61 s (72 atoms, 6 steps) on 16 vCPUs (AMD EPYC).", "r²SCAN single point, 4 runs (71 atoms): from 27 s (8 k-points) to 1.9 min (36 k-points) on 16 vCPUs (AMD EPYC), summing to 4.4 min.", "r²SCAN single point, 2 runs (12 atoms): 9 s (48 k-points) and 25 s (6×6×6 k-mesh) on 4 vCPUs (AMD EPYC).", "Together these used 1.9 vCPU-hours.", "Its runs, timed or not, include those on the perfect crystal, but not any shared ones behind its element's energy."]}}